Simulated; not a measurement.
{"formula": "InGa7O12", "space_group": "P-1", "property": "lattice thermal conductivity", "of": {"temperature_K": 300}, "method": {"name": "the phonons' Boltzmann equation with three-phonon, four-phonon and isotope scattering, and wave-like tunnelling between branches, on forces from r²SCAN", "program": "The DFT code, phono3py 4.13 and FourPhonon 1.3, with our own scripts for the force constants", "known_error": "In our test of r²SCAN near 300 K on 44 crystals that are bonded in three dimensions, it lay typically 13% above single crystals' measured values and 50% above polycrystals', and one in ten was off by a factor of 2."}, "notes": ["The conductivity is the ordered model's. Scattering by disorder is left out, so the disordered alloy's may be several times lower, above all where it mixes unlike masses.", "The conductivity is a mean over directions, for the perfect lattice as it is at 0 K, whether or not that survives to this temperature.", "The force constants were fitted to the forces in 142 randomly displaced supercells, with Born charges found by perturbation theory with r²SCAN.", "The strongest bonds set the cubic forces' share, which says little of a loosely held atom.", "The carriers' medians are weighted by the heat that each mode carries, and that of the free path needn't be the product of the other two. These medians follow whichever modes still carry the heat, so more scattering can raise them.", "Branches are counted from the lowest at each wavevector.", "The phonons' mesh has 125 wavevectors, and a listed mode's share of the heat is that of all its equivalent wavevectors together. The modes nearest Γ also stand for the longer waves that the mesh misses, so their shares, and those of the lowest frequencies, depend on the mesh.", "Tunnelling between branches is in the conductivity, and is left out of the shares of the heat and of the medians. Tunnelling isn't calculated again for any figure in grains, with one isotope or without four-phonon scattering.", "The grains' walls are taken to scatter every phonon.", "This cell is nearly made up of copies of a smaller one, whose branches it folds together, so tunnelling's share isn't settled. In our test, on structures that a learned potential relaxed and with its forces, practically pure MgO, Si and AlN in cells of 16 to 64 atoms got 11 to 25% less conductivity than in their own cells, and up to 22% of it counted as tunnelling, against under 1%.", "Wavevectors q are in the reciprocal axes of the conventional cell.", "The remaining notes are on the crystal's structure and ground state.", "The gap in r²SCAN is typically 20 to 30% too narrow, by our tests."], "structure": {"cell": {"a": 7.648, "b": 7.747, "c": 8.508, "alpha": 72.23, "beta": 75.52, "gamma": 67.08}, "sites": [["In", "2i", 0.0227, 0.2895, 0.2882], ["Ga", "2i", 0.0923, 0.0959, 0.7071], ["Ga", "2i", 0.1645, 0.6662, 0.0469], ["Ga", "2i", 0.2274, 0.4593, 0.4589], ["Ga", "2i", 0.2801, 0.0402, 0.0355], ["Ga", "2i", 0.3498, 0.8414, 0.4509], ["Ga", "2i", 0.4175, 0.4071, 0.7948], ["Ga", "2i", 0.4774, 0.2107, 0.2099], ["O", "2i", 0.0352, 0.3173, 0.536], ["O", "2i", 0.0561, 0.2724, 0.0384], ["O", "2i", 0.1259, 0.8711, 0.1334], ["O", "2i", 0.1369, 0.8988, 0.6093], ["O", "2i", 0.2163, 0.4606, 0.6877], ["O", "2i", 0.2259, 0.4456, 0.2201], ["O", "2i", 0.3023, 0.0197, 0.8104], ["O", "2i", 0.3021, 0.0537, 0.2687], ["O", "2i", 0.3708, 0.6182, 0.8786], ["O", "2i", 0.3724, 0.6361, 0.3702], ["O", "2i", 0.4452, 0.2248, 0.4411], ["O", "2i", 0.4649, 0.1912, 0.973]], "relaxed_in": "r²SCAN", "starting_structure": "an ordered model of a disordered alloy, made by putting other elements into a structure from the Materials Project or the Crystallography Open Database and relaxing it with the learned potential PET-OMat"}, "values": {"conductivity_W_per_m_K": 11, "conductivity_by_axis_W_per_m_K": {"a": 9.7, "b": 10, "c": 12}, "principal_conductivities_W_per_m_K": [8.4, 10, 14], "isotopically_pure_conductivity_W_per_m_K": 11, "conductivity_in_100_nm_grains_W_per_m_K": 5.7, "lattice_thermal_diffusivity_mm2_per_s": 3.8, "isochoric_heat_capacity_MJ_per_m3_K": 2.81, "heat_carriers": {"median_free_path_nm": 100, "median_speed_km_per_s": 3.4, "median_lifetime_ps": 24, "percent_of_heat_capacity_that_carries_half_the_heat": 0.43}, "frequency_below_which_heat_is_carried_cm-1": {"50%": 62, "90%": 170}, "percent_of_heat_by_frequency_cm-1": {"0 to 50": 35, "50 to 75": 32, "75 to 100": 12, "100 to 125": 6, "125 to 150": 3, "150 to 175": 2, "175 to 200": 2, "200 to 225": 2, "225 to 250": 1, "over 250": 4}, "percent_of_heat_by_branch": {"1": 21, "2": 35, "3": 20, "4": 2, "5": 2, "6": 1, "7 to 120": 19}, "modes_that_carry_the_most_heat": [{"branch": 2, "at": "q = (0, 0, 1/5)", "equivalent_wavevectors": 2, "frequency_cm-1": 36, "speed_km_per_s": 4.2, "lifetime_ps": 100, "percent_of_heat": 4.4}, {"branch": 2, "at": "q = (1/5, 0, 0)", "equivalent_wavevectors": 2, "frequency_cm-1": 42, "speed_km_per_s": 4.2, "lifetime_ps": 86, "percent_of_heat": 4.4}, {"branch": 2, "at": "q = (0, 1/5, 0)", "equivalent_wavevectors": 2, "frequency_cm-1": 40, "speed_km_per_s": 4.1, "lifetime_ps": 85, "percent_of_heat": 3.9}, {"branch": 3, "at": "q = (0, 0, 1/5)", "equivalent_wavevectors": 2, "frequency_cm-1": 54, "speed_km_per_s": 6.3, "lifetime_ps": 36, "percent_of_heat": 3.6}, {"branch": 3, "at": "q = (0, 1/5, 0)", "equivalent_wavevectors": 2, "frequency_cm-1": 62, "speed_km_per_s": 6.2, "lifetime_ps": 32, "percent_of_heat": 3.4}, {"branch": 1, "at": "q = (1/5, 1/5, 0)", "equivalent_wavevectors": 2, "frequency_cm-1": 38, "speed_km_per_s": 3.4, "lifetime_ps": 88, "percent_of_heat": 2.8}, {"branch": 2, "at": "q = (1/5, 1/5, 1/5)", "equivalent_wavevectors": 2, "frequency_cm-1": 47, "speed_km_per_s": 4.1, "lifetime_ps": 60, "percent_of_heat": 2.8}, {"branch": 1, "at": "q = (0, 0, 1/5)", "equivalent_wavevectors": 2, "frequency_cm-1": 30, "speed_km_per_s": 3.8, "lifetime_ps": 67, "percent_of_heat": 2.3}], "heat_capacity_weighted_anharmonic_linewidth_percent_of_frequency": 1.4, "cubic_forces_at_classical_thermal_displacements_percent_of_harmonic": 15, "four_phonon_percent_of_heat_carrying_phonons_scattering": 4, "tunnelling_percent_of_conductivity": null}, "ground_state": {"method": "r²SCAN", "program": "dft", "energy_above_hull_meV_per_atom": 7, "magnetic_order": "none"}, "notes_on_the_results": {"notes": ["The direction of the lowest principal value lies 39° from b.", "The conductivity would be 4% higher without four-phonon scattering, and unchanged in the relaxation-time approximation.", "Our own correction for the longest sound waves, which phono3py's mesh samples poorly, gives 20% of the conductivity.", "A separate calculation of its harmonic spectrum, by frozen waves, found no imaginary mode at its own wavevectors."]}, "run_times": {"this_property": ["Drawing of randomly displaced supercells: 8 s on 4 vCPUs (AMD EPYC).", "r²SCAN single point, 146 runs: from 9 s (120 atoms, 2 k-points) to 71 s (200 atoms, 6 k-points) on 16 vCPUs, summing to 56 min.", "r²SCAN DFPT permittivity and Born charges with their ground state (40 atoms, 48 k-points, 48-point k-mesh for the density and further k-points of its own for the field's response): 3.6 min on 16 vCPUs (AMD EPYC).", "phono3py and FourPhonon, phonon Boltzmann transport with three-phonon scattering and randomly sampled four-phonon processes, after a fit of force constants to given forces (40 atoms, 125 three-phonon q-points): 65 min on 16 vCPUs (Intel Xeon).", "Together these used 33 vCPU-hours."]}}